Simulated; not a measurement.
{"series": "A free film of ZrO2 with faces that come from the fluorite cube's {110}, 8 layers of cations thick, at its crystal's own lattice, with 3 × (O replaced by 2 F) on each face of the cell", "what_changes": "the phase and its face", "about": "These values are gathered from the members' own records, and the series may have further members that aren't given here. A pair of members is compared in the methods that have both. The methods disagree on it if two put it in opposite orders, each by more than any stated margin, and it's otherwise too close to tell if one is within that margin. Signs are counted likewise. A percentage is null where the mean size is within the margin. Agreement between methods doesn't show that they're right.", "quantities": [{"quantity": "the mean surface energy of its two faces, against free HF and H2O at 0 K, in J/m²", "methods_and_checks": ["Single points, in VASP unless another code is named, on r²SCAN+rVV10 structures that the learned potential PET-MAD searched, at 0 K with static nuclei. One-shot HSE06 is HSE06's energy and levels on r²SCAN+rVV10's orbitals, without self-consistency. It hasn't been checked against measurements. A search with twice the effort, from another seed, found a lower form, by over 0.02 J/m², in 3 of 34 films with an ending or moved ions that keep their phase. The largest gain was 0.09 J/m², or 8% of their mean surface energy. The records give the forms so found, but a film with no such start may have missed as much."], "members": [{"member": "monoclinic (P2₁/c), (-101)", "note": "It lies on another cut of the crystal than the one that breaks the fewest bonds, on which it ended higher or left its phase. Its cut leaves part of a rumpled layer on each face, so each of its layers here joins parts of two. Like films may lie on either cut, and a difference between them can be mainly due to that. The bare film that its change counts from lies on another cut of the crystal, so that change includes rearranging the film from one cut to the other.", "r²SCAN+rVV10": -1.325, "r²SCAN": -1.448, "PBEsol": -1.237, "LDA": -1.401, "one-shot HSE06": -1.286}, {"member": "monoclinic (P2₁/c), (011)", "note": "It lies on another cut of the crystal than the one that breaks the fewest bonds, on which it ended higher or left its phase. Its cut leaves part of a rumpled layer on each face, so each of its layers here joins parts of two. Like films may lie on either cut, and a difference between them can be mainly due to that. The bare film that its change counts from lies on another cut of the crystal, so that change includes rearranging the film from one cut to the other. Its cut leaves two unlike faces.", "r²SCAN+rVV10": -1.092, "r²SCAN": -1.241, "PBEsol": -1.031, "LDA": -1.129, "one-shot HSE06": -1.111}, {"member": "monoclinic (P2₁/c), (110)", "note": "It lies on another cut of the crystal than the one that breaks the fewest bonds, on which it ended higher or left its phase. Its cut leaves part of a rumpled layer on each face, so each of its layers here joins parts of two. Like films may lie on either cut, and a difference between them can be mainly due to that. The bare film that its change counts from lies on another cut of the crystal, so that change includes rearranging the film from one cut to the other. Its cut leaves two unlike faces.", "r²SCAN+rVV10": -0.898, "r²SCAN": -1.054, "PBEsol": -0.854, "LDA": -0.937, "one-shot HSE06": -0.934}, {"member": "polar orthorhombic (Pca2₁), (011)", "note": "A film that we count as having left this phase is 0.11 J/m² lower in r²SCAN+rVV10. Its faces have over 11 μC/cm² of uncancelled charge. Any faces with which it leaves its phase are passed over, so its faces needn't be those that it has at other thicknesses. It may be partway to the tetragonal (P4₂/nmc) phase, whose crystal, turned and evenly strained, fits its middle better than its own does: the atoms are a root-mean-square 0.32 Å off, against 0.35. It lies on another cut of the crystal than the one that breaks the fewest bonds, on which it ended higher or left its phase. Its cut leaves part of a rumpled layer on each face, so each of its layers here joins parts of two. Like films may lie on either cut, and a difference between them can be mainly due to that. The bare film that its change counts from lies on another cut of the crystal, so that change includes rearranging the film from one cut to the other. The bare film that its change counts from is only metastable, 0.37 J/m² over one that has left the phase, in r²SCAN+rVV10."}, {"member": "polar orthorhombic (Pca2₁), (101)", "note": "A film that we count as having left this phase is 0.10 J/m² lower in r²SCAN+rVV10. Its faces have over 11 μC/cm² of uncancelled charge. It lies on another cut of the crystal than the one that breaks the fewest bonds, on which it ended higher or left its phase. Its cut leaves part of a rumpled layer on each face, so each of its layers here joins parts of two. Like films may lie on either cut, and a difference between them can be mainly due to that. The bare film that its change counts from lies on another cut of the crystal, so that change includes rearranging the film from one cut to the other. The bare film that its change counts from is only metastable, 0.24 J/m² over one that has left the phase, in r²SCAN+rVV10."}, {"member": "polar orthorhombic (Pca2₁), (110)", "note": "It lies on another cut of the crystal than the one that breaks the fewest bonds, on which it ended higher or left its phase. Its cut leaves part of a rumpled layer on each face, so each of its layers here joins parts of two. Like films may lie on either cut, and a difference between them can be mainly due to that. The bare film that its change counts from lies on another cut of the crystal, so that change includes rearranging the film from one cut to the other. Its cut leaves two unlike faces.", "r²SCAN+rVV10": -1.044, "r²SCAN": -1.21, "PBEsol": -1.009, "LDA": -1.116, "one-shot HSE06": -1.094}, {"member": "tetragonal (P4₂/nmc), (100)", "note": "It was cut through a plane of cations, which left at least one face grooved or stepped, with its outer plane only partly filled. Its layers here are equal groups of cations in order of their heights as cut, and one may span two planes. It lies on another cut of the crystal than the one that breaks the fewest bonds, on which it ended higher or left its phase. Like films may lie on either cut, and a difference between them can be mainly due to that.", "r²SCAN+rVV10": -1.066, "r²SCAN": -1.23, "PBEsol": -1.028, "LDA": -1.126, "one-shot HSE06": -1.115}, {"member": "tetragonal (P4₂/nmc), (112)", "note": "It was cut through a plane of cations, which left at least one face grooved or stepped, with its outer plane only partly filled. Its layers here are equal groups of cations in order of their heights as cut, and one may span two planes. It lies on another cut of the crystal than the one that breaks the fewest bonds, on which it ended higher or left its phase. Like films may lie on either cut, and a difference between them can be mainly due to that. The bare film that its change counts from lies on another cut of the crystal, so that change includes rearranging the film from one cut to the other. The bare film that its change counts from is only metastable, 0.11 J/m² over one that has left the phase, in r²SCAN+rVV10.", "r²SCAN+rVV10": -1.131, "r²SCAN": -1.291, "PBEsol": -1.087, "LDA": -1.201, "one-shot HSE06": -1.169}], "agreement": {"margin": 0.02, "all methods": {"on_each_member's_sign": {"agree": 6, "disagree": 0}, "on_each_pair's_order": {"agree": 12, "disagree": 0, "too_close_to_tell": 3}}, "r²SCAN against r²SCAN+rVV10": {"on_each_member's_sign": {"agree": 6, "disagree": 0}, "on_each_pair's_order": {"agree": 13, "disagree": 0, "too_close_to_tell": 2}, "mean_difference": -0.153, "mean_absolute_difference_as_percent_of_the_mean_size": 14.0, "mean_absolute_difference_in_changes_between_members_as_percent_of_their_mean_size": 10.9}, "PBEsol against r²SCAN+rVV10": {"on_each_member's_sign": {"agree": 6, "disagree": 0}, "on_each_pair's_order": {"agree": 13, "disagree": 0, "too_close_to_tell": 2}, "mean_difference": 0.0517, "mean_absolute_difference_as_percent_of_the_mean_size": 4.7, "mean_absolute_difference_in_changes_between_members_as_percent_of_their_mean_size": 13.8}, "LDA against r²SCAN+rVV10": {"on_each_member's_sign": {"agree": 6, "disagree": 0}, "on_each_pair's_order": {"agree": 12, "disagree": 0, "too_close_to_tell": 3}, "mean_difference": -0.059, "mean_absolute_difference_as_percent_of_the_mean_size": 5.4, "mean_absolute_difference_in_changes_between_members_as_percent_of_their_mean_size": 12.6}, "one-shot HSE06 against r²SCAN+rVV10": {"on_each_member's_sign": {"agree": 6, "disagree": 0}, "on_each_pair's_order": {"agree": 13, "disagree": 0, "too_close_to_tell": 2}, "mean_difference": -0.0255, "mean_absolute_difference_as_percent_of_the_mean_size": 3.5, "mean_absolute_difference_in_changes_between_members_as_percent_of_their_mean_size": 22.2}}}, {"quantity": "the film's energy over the compound's usual crystal, against free HF and H2O at 0 K, in meV per cation", "methods_and_checks": ["Single points, in VASP unless another code is named, on r²SCAN+rVV10 structures that the learned potential PET-MAD searched, at 0 K with static nuclei. One-shot HSE06 is HSE06's energy and levels on r²SCAN+rVV10's orbitals, without self-consistency. It hasn't been checked against measurements. A search with twice the effort, from another seed, found a lower form, by over 0.02 J/m², in 3 of 34 films with an ending or moved ions that keep their phase. The largest gain was 0.09 J/m², or 8% of their mean surface energy. The records give the forms so found, but a film with no such start may have missed as much."], "members": [{"member": "monoclinic (P2₁/c), (-101)", "note": "It lies on another cut of the crystal than the one that breaks the fewest bonds, on which it ended higher or left its phase. Its cut leaves part of a rumpled layer on each face, so each of its layers here joins parts of two. Like films may lie on either cut, and a difference between them can be mainly due to that. The bare film that its change counts from lies on another cut of the crystal, so that change includes rearranging the film from one cut to the other.", "r²SCAN+rVV10": -365.7, "r²SCAN": -399.7, "PBEsol": -341.5, "LDA": -386.8, "one-shot HSE06": -355.1}, {"member": "monoclinic (P2₁/c), (011)", "note": "It lies on another cut of the crystal than the one that breaks the fewest bonds, on which it ended higher or left its phase. Its cut leaves part of a rumpled layer on each face, so each of its layers here joins parts of two. Like films may lie on either cut, and a difference between them can be mainly due to that. The bare film that its change counts from lies on another cut of the crystal, so that change includes rearranging the film from one cut to the other. Its cut leaves two unlike faces.", "r²SCAN+rVV10": -323.1, "r²SCAN": -367.4, "PBEsol": -305.2, "LDA": -334.2, "one-shot HSE06": -328.9}, {"member": "monoclinic (P2₁/c), (110)", "note": "It lies on another cut of the crystal than the one that breaks the fewest bonds, on which it ended higher or left its phase. Its cut leaves part of a rumpled layer on each face, so each of its layers here joins parts of two. Like films may lie on either cut, and a difference between them can be mainly due to that. The bare film that its change counts from lies on another cut of the crystal, so that change includes rearranging the film from one cut to the other. Its cut leaves two unlike faces.", "r²SCAN+rVV10": -269.9, "r²SCAN": -316.9, "PBEsol": -256.8, "LDA": -281.6, "one-shot HSE06": -280.9}, {"member": "polar orthorhombic (Pca2₁), (011)", "note": "A film that we count as having left this phase is 0.11 J/m² lower in r²SCAN+rVV10. Its faces have over 11 μC/cm² of uncancelled charge. Any faces with which it leaves its phase are passed over, so its faces needn't be those that it has at other thicknesses. It may be partway to the tetragonal (P4₂/nmc) phase, whose crystal, turned and evenly strained, fits its middle better than its own does: the atoms are a root-mean-square 0.32 Å off, against 0.35. It lies on another cut of the crystal than the one that breaks the fewest bonds, on which it ended higher or left its phase. Its cut leaves part of a rumpled layer on each face, so each of its layers here joins parts of two. Like films may lie on either cut, and a difference between them can be mainly due to that. The bare film that its change counts from lies on another cut of the crystal, so that change includes rearranging the film from one cut to the other. The bare film that its change counts from is only metastable, 0.37 J/m² over one that has left the phase, in r²SCAN+rVV10.", "r²SCAN+rVV10": -209.5, "r²SCAN": -248.3, "PBEsol": -186.5, "LDA": -225.4, "one-shot HSE06": -208.0}, {"member": "polar orthorhombic (Pca2₁), (101)", "note": "A film that we count as having left this phase is 0.10 J/m² lower in r²SCAN+rVV10. Its faces have over 11 μC/cm² of uncancelled charge. It lies on another cut of the crystal than the one that breaks the fewest bonds, on which it ended higher or left its phase. Its cut leaves part of a rumpled layer on each face, so each of its layers here joins parts of two. Like films may lie on either cut, and a difference between them can be mainly due to that. The bare film that its change counts from lies on another cut of the crystal, so that change includes rearranging the film from one cut to the other. The bare film that its change counts from is only metastable, 0.24 J/m² over one that has left the phase, in r²SCAN+rVV10.", "r²SCAN+rVV10": -240.7, "r²SCAN": -274.2, "PBEsol": -210.3, "LDA": -252.3, "one-shot HSE06": -228.3}, {"member": "polar orthorhombic (Pca2₁), (110)", "note": "It lies on another cut of the crystal than the one that breaks the fewest bonds, on which it ended higher or left its phase. Its cut leaves part of a rumpled layer on each face, so each of its layers here joins parts of two. Like films may lie on either cut, and a difference between them can be mainly due to that. The bare film that its change counts from lies on another cut of the crystal, so that change includes rearranging the film from one cut to the other. Its cut leaves two unlike faces.", "r²SCAN+rVV10": -268.1, "r²SCAN": -300.8, "PBEsol": -240.3, "LDA": -283.5, "one-shot HSE06": -254.8}, {"member": "tetragonal (P4₂/nmc), (100)", "note": "It was cut through a plane of cations, which left at least one face grooved or stepped, with its outer plane only partly filled. Its layers here are equal groups of cations in order of their heights as cut, and one may span two planes. It lies on another cut of the crystal than the one that breaks the fewest bonds, on which it ended higher or left its phase. Like films may lie on either cut, and a difference between them can be mainly due to that.", "r²SCAN+rVV10": -250.2, "r²SCAN": -279.2, "PBEsol": -221.3, "LDA": -274.1, "one-shot HSE06": -228.9}, {"member": "tetragonal (P4₂/nmc), (112)", "note": "It was cut through a plane of cations, which left at least one face grooved or stepped, with its outer plane only partly filled. Its layers here are equal groups of cations in order of their heights as cut, and one may span two planes. It lies on another cut of the crystal than the one that breaks the fewest bonds, on which it ended higher or left its phase. Like films may lie on either cut, and a difference between them can be mainly due to that. The bare film that its change counts from lies on another cut of the crystal, so that change includes rearranging the film from one cut to the other. The bare film that its change counts from is only metastable, 0.11 J/m² over one that has left the phase, in r²SCAN+rVV10.", "r²SCAN+rVV10": -265.6, "r²SCAN": -292.8, "PBEsol": -235.0, "LDA": -291.8, "one-shot HSE06": -240.8}], "agreement": {"margin": 3.0, "all methods": {"on_each_member's_sign": {"agree": 8, "disagree": 0}, "on_each_pair's_order": {"agree": 24, "disagree": 2, "too_close_to_tell": 2}}, "r²SCAN against r²SCAN+rVV10": {"on_each_member's_sign": {"agree": 8, "disagree": 0}, "on_each_pair's_order": {"agree": 26, "disagree": 0, "too_close_to_tell": 2}, "mean_difference": -35.8, "mean_absolute_difference_as_percent_of_the_mean_size": 13.1, "mean_absolute_difference_in_changes_between_members_as_percent_of_their_mean_size": 14.9}, "PBEsol against r²SCAN+rVV10": {"on_each_member's_sign": {"agree": 8, "disagree": 0}, "on_each_pair's_order": {"agree": 26, "disagree": 0, "too_close_to_tell": 2}, "mean_difference": 24.5, "mean_absolute_difference_as_percent_of_the_mean_size": 8.9, "mean_absolute_difference_in_changes_between_members_as_percent_of_their_mean_size": 13.2}, "LDA against r²SCAN+rVV10": {"on_each_member's_sign": {"agree": 8, "disagree": 0}, "on_each_pair's_order": {"agree": 25, "disagree": 1, "too_close_to_tell": 2}, "mean_difference": -17.1, "mean_absolute_difference_as_percent_of_the_mean_size": 6.2, "mean_absolute_difference_in_changes_between_members_as_percent_of_their_mean_size": 12.5}, "one-shot HSE06 against r²SCAN+rVV10": {"on_each_member's_sign": {"agree": 8, "disagree": 0}, "on_each_pair's_order": {"agree": 25, "disagree": 0, "too_close_to_tell": 3}, "mean_difference": 8.39, "mean_absolute_difference_as_percent_of_the_mean_size": 4.6, "mean_absolute_difference_in_changes_between_members_as_percent_of_their_mean_size": 27.0}}}, {"quantity": "the film's gap, in eV", "methods_and_checks": ["Single points, in VASP unless another code is named, on r²SCAN+rVV10 structures that the learned potential PET-MAD searched, at 0 K with static nuclei. One-shot HSE06 is HSE06's energy and levels on r²SCAN+rVV10's orbitals, without self-consistency. The crystals' ionisation energies in HSE06, one-shot or self-consistent, against 9 from photoemission on oxides and GaN: 7% off on average (our mark is 10%), and 3 are too large in size; the changes between them are 71% off (mark 50%), and 24 of 27 go the right way. This missed our marks. A search with twice the effort, from another seed, found a lower form, by over 0.02 J/m², in 3 of 34 films with an ending or moved ions that keep their phase. The largest gain was 0.09 J/m², or 8% of their mean surface energy. The records give the forms so found, but a film with no such start may have missed as much. One-shot gaps are wider than self-consistent ones by 10% in TiO2, 32% in CeO2, and within 5% of them in our other compounds that had both."], "members": [{"member": "monoclinic (P2₁/c), (-101)", "note": "It lies on another cut of the crystal than the one that breaks the fewest bonds, on which it ended higher or left its phase. Its cut leaves part of a rumpled layer on each face, so each of its layers here joins parts of two. Like films may lie on either cut, and a difference between them can be mainly due to that. The bare film that its change counts from lies on another cut of the crystal, so that change includes rearranging the film from one cut to the other.", "r²SCAN+rVV10": 4.26, "one-shot HSE06": 5.45}, {"member": "monoclinic (P2₁/c), (011)", "note": "It lies on another cut of the crystal than the one that breaks the fewest bonds, on which it ended higher or left its phase. Its cut leaves part of a rumpled layer on each face, so each of its layers here joins parts of two. Like films may lie on either cut, and a difference between them can be mainly due to that. The bare film that its change counts from lies on another cut of the crystal, so that change includes rearranging the film from one cut to the other. Its cut leaves two unlike faces.", "r²SCAN+rVV10": 4.33, "one-shot HSE06": 5.51}, {"member": "monoclinic (P2₁/c), (110)", "note": "It lies on another cut of the crystal than the one that breaks the fewest bonds, on which it ended higher or left its phase. Its cut leaves part of a rumpled layer on each face, so each of its layers here joins parts of two. Like films may lie on either cut, and a difference between them can be mainly due to that. The bare film that its change counts from lies on another cut of the crystal, so that change includes rearranging the film from one cut to the other. Its cut leaves two unlike faces.", "r²SCAN+rVV10": 4.34, "one-shot HSE06": 5.52}, {"member": "polar orthorhombic (Pca2₁), (011)", "note": "A film that we count as having left this phase is 0.11 J/m² lower in r²SCAN+rVV10. Its faces have over 11 μC/cm² of uncancelled charge. Any faces with which it leaves its phase are passed over, so its faces needn't be those that it has at other thicknesses. It may be partway to the tetragonal (P4₂/nmc) phase, whose crystal, turned and evenly strained, fits its middle better than its own does: the atoms are a root-mean-square 0.32 Å off, against 0.35. It lies on another cut of the crystal than the one that breaks the fewest bonds, on which it ended higher or left its phase. Its cut leaves part of a rumpled layer on each face, so each of its layers here joins parts of two. Like films may lie on either cut, and a difference between them can be mainly due to that. The bare film that its change counts from lies on another cut of the crystal, so that change includes rearranging the film from one cut to the other. The bare film that its change counts from is only metastable, 0.37 J/m² over one that has left the phase, in r²SCAN+rVV10.", "r²SCAN+rVV10": 4.37, "one-shot HSE06": 5.63}, {"member": "polar orthorhombic (Pca2₁), (101)", "note": "A film that we count as having left this phase is 0.10 J/m² lower in r²SCAN+rVV10. Its faces have over 11 μC/cm² of uncancelled charge. It lies on another cut of the crystal than the one that breaks the fewest bonds, on which it ended higher or left its phase. Its cut leaves part of a rumpled layer on each face, so each of its layers here joins parts of two. Like films may lie on either cut, and a difference between them can be mainly due to that. The bare film that its change counts from lies on another cut of the crystal, so that change includes rearranging the film from one cut to the other. The bare film that its change counts from is only metastable, 0.24 J/m² over one that has left the phase, in r²SCAN+rVV10.", "r²SCAN+rVV10": 3.21, "one-shot HSE06": 4.46}, {"member": "polar orthorhombic (Pca2₁), (110)", "note": "It lies on another cut of the crystal than the one that breaks the fewest bonds, on which it ended higher or left its phase. Its cut leaves part of a rumpled layer on each face, so each of its layers here joins parts of two. Like films may lie on either cut, and a difference between them can be mainly due to that. The bare film that its change counts from lies on another cut of the crystal, so that change includes rearranging the film from one cut to the other. Its cut leaves two unlike faces.", "r²SCAN+rVV10": 4.52, "one-shot HSE06": 5.75}, {"member": "tetragonal (P4₂/nmc), (100)", "note": "It was cut through a plane of cations, which left at least one face grooved or stepped, with its outer plane only partly filled. Its layers here are equal groups of cations in order of their heights as cut, and one may span two planes. It lies on another cut of the crystal than the one that breaks the fewest bonds, on which it ended higher or left its phase. Like films may lie on either cut, and a difference between them can be mainly due to that.", "r²SCAN+rVV10": 4.76, "one-shot HSE06": 6.0}, {"member": "tetragonal (P4₂/nmc), (112)", "note": "It was cut through a plane of cations, which left at least one face grooved or stepped, with its outer plane only partly filled. Its layers here are equal groups of cations in order of their heights as cut, and one may span two planes. It lies on another cut of the crystal than the one that breaks the fewest bonds, on which it ended higher or left its phase. Like films may lie on either cut, and a difference between them can be mainly due to that. The bare film that its change counts from lies on another cut of the crystal, so that change includes rearranging the film from one cut to the other. The bare film that its change counts from is only metastable, 0.11 J/m² over one that has left the phase, in r²SCAN+rVV10.", "r²SCAN+rVV10": 4.78, "one-shot HSE06": 6.01}], "agreement": {"margin": 0.05, "one-shot HSE06 against r²SCAN+rVV10": {"on_each_member's_sign": {"agree": 8, "disagree": 0}, "on_each_pair's_order": {"agree": 24, "disagree": 0, "too_close_to_tell": 4}, "mean_difference": 1.22, "mean_absolute_difference_as_percent_of_the_mean_size": 28.2, "mean_absolute_difference_in_changes_between_members_as_percent_of_their_mean_size": 7.5}}}, {"quantity": "the crystal's ionisation energy through the film's faces, as their mean, in eV", "methods_and_checks": ["Single points, in VASP unless another code is named, on r²SCAN+rVV10 structures that the learned potential PET-MAD searched, at 0 K with static nuclei. One-shot HSE06 is HSE06's energy and levels on r²SCAN+rVV10's orbitals, without self-consistency. The crystals' ionisation energies in HSE06, one-shot or self-consistent, against 9 from photoemission on oxides and GaN: 7% off on average (our mark is 10%), and 3 are too large in size; the changes between them are 71% off (mark 50%), and 24 of 27 go the right way. This missed our marks. A search with twice the effort, from another seed, found a lower form, by over 0.02 J/m², in 3 of 34 films with an ending or moved ions that keep their phase. The largest gain was 0.09 J/m², or 8% of their mean surface energy. The records give the forms so found, but a film with no such start may have missed as much. One-shot gaps are wider than self-consistent ones by 10% in TiO2, 32% in CeO2, and within 5% of them in our other compounds that had both."], "members": [{"member": "monoclinic (P2₁/c), (-101)", "note": "It lies on another cut of the crystal than the one that breaks the fewest bonds, on which it ended higher or left its phase. Its cut leaves part of a rumpled layer on each face, so each of its layers here joins parts of two. Like films may lie on either cut, and a difference between them can be mainly due to that. The bare film that its change counts from lies on another cut of the crystal, so that change includes rearranging the film from one cut to the other.", "r²SCAN+rVV10": 8.84, "one-shot HSE06": 9.57}, {"member": "monoclinic (P2₁/c), (011)", "note": "It lies on another cut of the crystal than the one that breaks the fewest bonds, on which it ended higher or left its phase. Its cut leaves part of a rumpled layer on each face, so each of its layers here joins parts of two. Like films may lie on either cut, and a difference between them can be mainly due to that. The bare film that its change counts from lies on another cut of the crystal, so that change includes rearranging the film from one cut to the other. Its cut leaves two unlike faces.", "r²SCAN+rVV10": 9.0, "one-shot HSE06": 9.73}, {"member": "monoclinic (P2₁/c), (110)", "note": "It lies on another cut of the crystal than the one that breaks the fewest bonds, on which it ended higher or left its phase. Its cut leaves part of a rumpled layer on each face, so each of its layers here joins parts of two. Like films may lie on either cut, and a difference between them can be mainly due to that. The bare film that its change counts from lies on another cut of the crystal, so that change includes rearranging the film from one cut to the other. Its cut leaves two unlike faces.", "r²SCAN+rVV10": 9.34, "one-shot HSE06": 10.07}, {"member": "polar orthorhombic (Pca2₁), (011)", "note": "A film that we count as having left this phase is 0.11 J/m² lower in r²SCAN+rVV10. Its faces have over 11 μC/cm² of uncancelled charge. Any faces with which it leaves its phase are passed over, so its faces needn't be those that it has at other thicknesses. It may be partway to the tetragonal (P4₂/nmc) phase, whose crystal, turned and evenly strained, fits its middle better than its own does: the atoms are a root-mean-square 0.32 Å off, against 0.35. It lies on another cut of the crystal than the one that breaks the fewest bonds, on which it ended higher or left its phase. Its cut leaves part of a rumpled layer on each face, so each of its layers here joins parts of two. Like films may lie on either cut, and a difference between them can be mainly due to that. The bare film that its change counts from lies on another cut of the crystal, so that change includes rearranging the film from one cut to the other. The bare film that its change counts from is only metastable, 0.37 J/m² over one that has left the phase, in r²SCAN+rVV10."}, {"member": "polar orthorhombic (Pca2₁), (101)", "note": "A film that we count as having left this phase is 0.10 J/m² lower in r²SCAN+rVV10. Its faces have over 11 μC/cm² of uncancelled charge. It lies on another cut of the crystal than the one that breaks the fewest bonds, on which it ended higher or left its phase. Its cut leaves part of a rumpled layer on each face, so each of its layers here joins parts of two. Like films may lie on either cut, and a difference between them can be mainly due to that. The bare film that its change counts from lies on another cut of the crystal, so that change includes rearranging the film from one cut to the other. The bare film that its change counts from is only metastable, 0.24 J/m² over one that has left the phase, in r²SCAN+rVV10."}, {"member": "polar orthorhombic (Pca2₁), (110)", "note": "It lies on another cut of the crystal than the one that breaks the fewest bonds, on which it ended higher or left its phase. Its cut leaves part of a rumpled layer on each face, so each of its layers here joins parts of two. Like films may lie on either cut, and a difference between them can be mainly due to that. The bare film that its change counts from lies on another cut of the crystal, so that change includes rearranging the film from one cut to the other. Its cut leaves two unlike faces.", "r²SCAN+rVV10": 9.2, "one-shot HSE06": 9.94}, {"member": "tetragonal (P4₂/nmc), (100)", "note": "It was cut through a plane of cations, which left at least one face grooved or stepped, with its outer plane only partly filled. Its layers here are equal groups of cations in order of their heights as cut, and one may span two planes. It lies on another cut of the crystal than the one that breaks the fewest bonds, on which it ended higher or left its phase. Like films may lie on either cut, and a difference between them can be mainly due to that.", "r²SCAN+rVV10": 9.54, "one-shot HSE06": 10.26}, {"member": "tetragonal (P4₂/nmc), (112)", "note": "It was cut through a plane of cations, which left at least one face grooved or stepped, with its outer plane only partly filled. Its layers here are equal groups of cations in order of their heights as cut, and one may span two planes. It lies on another cut of the crystal than the one that breaks the fewest bonds, on which it ended higher or left its phase. Like films may lie on either cut, and a difference between them can be mainly due to that. The bare film that its change counts from lies on another cut of the crystal, so that change includes rearranging the film from one cut to the other. The bare film that its change counts from is only metastable, 0.11 J/m² over one that has left the phase, in r²SCAN+rVV10.", "r²SCAN+rVV10": 9.53, "one-shot HSE06": 10.25}], "agreement": {"margin": 0.05, "one-shot HSE06 against r²SCAN+rVV10": {"on_each_member's_sign": {"agree": 6, "disagree": 0}, "on_each_pair's_order": {"agree": 14, "disagree": 0, "too_close_to_tell": 1}, "mean_difference": 0.728, "mean_absolute_difference_as_percent_of_the_mean_size": 7.9, "mean_absolute_difference_in_changes_between_members_as_percent_of_their_mean_size": 2.5}}}, {"quantity": "the energy of the change from the bare film, against free HF and H2O at 0 K, in eV for each (O replaced by 2 F)", "methods_and_checks": ["Single points, in VASP unless another code is named, on r²SCAN+rVV10 structures that the learned potential PET-MAD searched, at 0 K with static nuclei. One-shot HSE06 is HSE06's energy and levels on r²SCAN+rVV10's orbitals, without self-consistency. It hasn't been checked against measurements. A search with twice the effort, from another seed, found a lower form, by over 0.02 J/m², in 3 of 34 films with an ending or moved ions that keep their phase. The largest gain was 0.09 J/m², or 8% of their mean surface energy. The records give the forms so found, but a film with no such start may have missed as much."], "members": [{"member": "monoclinic (P2₁/c), (-101)", "note": "It lies on another cut of the crystal than the one that breaks the fewest bonds, on which it ended higher or left its phase. Its cut leaves part of a rumpled layer on each face, so each of its layers here joins parts of two. Like films may lie on either cut, and a difference between them can be mainly due to that. The bare film that its change counts from lies on another cut of the crystal, so that change includes rearranging the film from one cut to the other.", "r²SCAN+rVV10": -2.193, "r²SCAN": -2.144, "PBEsol": -1.898, "LDA": -2.148, "one-shot HSE06": -1.953}, {"member": "monoclinic (P2₁/c), (011)", "note": "It lies on another cut of the crystal than the one that breaks the fewest bonds, on which it ended higher or left its phase. Its cut leaves part of a rumpled layer on each face, so each of its layers here joins parts of two. Like films may lie on either cut, and a difference between them can be mainly due to that. The bare film that its change counts from lies on another cut of the crystal, so that change includes rearranging the film from one cut to the other. Its cut leaves two unlike faces.", "r²SCAN+rVV10": -2.283, "r²SCAN": -2.234, "PBEsol": -1.99, "LDA": -2.224, "one-shot HSE06": -2.05}, {"member": "monoclinic (P2₁/c), (110)", "note": "It lies on another cut of the crystal than the one that breaks the fewest bonds, on which it ended higher or left its phase. Its cut leaves part of a rumpled layer on each face, so each of its layers here joins parts of two. Like films may lie on either cut, and a difference between them can be mainly due to that. The bare film that its change counts from lies on another cut of the crystal, so that change includes rearranging the film from one cut to the other. Its cut leaves two unlike faces.", "r²SCAN+rVV10": -2.092, "r²SCAN": -2.041, "PBEsol": -1.785, "LDA": -2.004, "one-shot HSE06": -1.849}, {"member": "polar orthorhombic (Pca2₁), (011)", "note": "A film that we count as having left this phase is 0.11 J/m² lower in r²SCAN+rVV10. Its faces have over 11 μC/cm² of uncancelled charge. Any faces with which it leaves its phase are passed over, so its faces needn't be those that it has at other thicknesses. It may be partway to the tetragonal (P4₂/nmc) phase, whose crystal, turned and evenly strained, fits its middle better than its own does: the atoms are a root-mean-square 0.32 Å off, against 0.35. It lies on another cut of the crystal than the one that breaks the fewest bonds, on which it ended higher or left its phase. Its cut leaves part of a rumpled layer on each face, so each of its layers here joins parts of two. Like films may lie on either cut, and a difference between them can be mainly due to that. The bare film that its change counts from lies on another cut of the crystal, so that change includes rearranging the film from one cut to the other. The bare film that its change counts from is only metastable, 0.37 J/m² over one that has left the phase, in r²SCAN+rVV10.", "r²SCAN+rVV10": -2.176, "r²SCAN": -2.126, "PBEsol": -1.875, "LDA": -2.126, "one-shot HSE06": -1.955}, {"member": "polar orthorhombic (Pca2₁), (101)", "note": "A film that we count as having left this phase is 0.10 J/m² lower in r²SCAN+rVV10. Its faces have over 11 μC/cm² of uncancelled charge. It lies on another cut of the crystal than the one that breaks the fewest bonds, on which it ended higher or left its phase. Its cut leaves part of a rumpled layer on each face, so each of its layers here joins parts of two. Like films may lie on either cut, and a difference between them can be mainly due to that. The bare film that its change counts from lies on another cut of the crystal, so that change includes rearranging the film from one cut to the other. The bare film that its change counts from is only metastable, 0.24 J/m² over one that has left the phase, in r²SCAN+rVV10.", "r²SCAN+rVV10": -2.388, "r²SCAN": -2.331, "PBEsol": -2.076, "LDA": -2.34, "one-shot HSE06": -2.149}, {"member": "polar orthorhombic (Pca2₁), (110)", "note": "It lies on another cut of the crystal than the one that breaks the fewest bonds, on which it ended higher or left its phase. Its cut leaves part of a rumpled layer on each face, so each of its layers here joins parts of two. Like films may lie on either cut, and a difference between them can be mainly due to that. The bare film that its change counts from lies on another cut of the crystal, so that change includes rearranging the film from one cut to the other. Its cut leaves two unlike faces.", "r²SCAN+rVV10": -2.265, "r²SCAN": -2.214, "PBEsol": -1.961, "LDA": -2.195, "one-shot HSE06": -2.03}, {"member": "tetragonal (P4₂/nmc), (112)", "note": "It was cut through a plane of cations, which left at least one face grooved or stepped, with its outer plane only partly filled. Its layers here are equal groups of cations in order of their heights as cut, and one may span two planes. It lies on another cut of the crystal than the one that breaks the fewest bonds, on which it ended higher or left its phase. Like films may lie on either cut, and a difference between them can be mainly due to that. The bare film that its change counts from lies on another cut of the crystal, so that change includes rearranging the film from one cut to the other. The bare film that its change counts from is only metastable, 0.11 J/m² over one that has left the phase, in r²SCAN+rVV10.", "r²SCAN+rVV10": -2.339, "r²SCAN": -2.268, "PBEsol": -2.041, "LDA": -2.337, "one-shot HSE06": -2.079}], "agreement": {"margin": 0.03, "all methods": {"on_each_member's_sign": {"agree": 7, "disagree": 0}, "on_each_pair's_order": {"agree": 17, "disagree": 0, "too_close_to_tell": 4}}, "r²SCAN against r²SCAN+rVV10": {"on_each_member's_sign": {"agree": 7, "disagree": 0}, "on_each_pair's_order": {"agree": 19, "disagree": 0, "too_close_to_tell": 2}, "mean_difference": 0.054, "mean_absolute_difference_as_percent_of_the_mean_size": 2.4, "mean_absolute_difference_in_changes_between_members_as_percent_of_their_mean_size": 6.4}, "PBEsol against r²SCAN+rVV10": {"on_each_member's_sign": {"agree": 7, "disagree": 0}, "on_each_pair's_order": {"agree": 19, "disagree": 0, "too_close_to_tell": 2}, "mean_difference": 0.301, "mean_absolute_difference_as_percent_of_the_mean_size": 13.4, "mean_absolute_difference_in_changes_between_members_as_percent_of_their_mean_size": 6.7}, "LDA against r²SCAN+rVV10": {"on_each_member's_sign": {"agree": 7, "disagree": 0}, "on_each_pair's_order": {"agree": 18, "disagree": 0, "too_close_to_tell": 3}, "mean_difference": 0.0517, "mean_absolute_difference_as_percent_of_the_mean_size": 2.3, "mean_absolute_difference_in_changes_between_members_as_percent_of_their_mean_size": 24.5}, "one-shot HSE06 against r²SCAN+rVV10": {"on_each_member's_sign": {"agree": 7, "disagree": 0}, "on_each_pair's_order": {"agree": 18, "disagree": 0, "too_close_to_tell": 3}, "mean_difference": 0.239, "mean_absolute_difference_as_percent_of_the_mean_size": 10.6, "mean_absolute_difference_in_changes_between_members_as_percent_of_their_mean_size": 10.9}}}, {"quantity": "the mean surface stress, in N/m", "methods_and_checks": ["Single points, in VASP unless another code is named, on r²SCAN+rVV10 structures that the learned potential PET-MAD searched, at 0 K with static nuclei. One-shot HSE06 is HSE06's energy and levels on r²SCAN+rVV10's orbitals, without self-consistency. It hasn't been checked against measurements. A search with twice the effort, from another seed, found a lower form, by over 0.02 J/m², in 3 of 34 films with an ending or moved ions that keep their phase. The largest gain was 0.09 J/m², or 8% of their mean surface energy. The records give the forms so found, but a film with no such start may have missed as much."], "members": [{"member": "monoclinic (P2₁/c), (-101)", "note": "It lies on another cut of the crystal than the one that breaks the fewest bonds, on which it ended higher or left its phase. Its cut leaves part of a rumpled layer on each face, so each of its layers here joins parts of two. Like films may lie on either cut, and a difference between them can be mainly due to that. The bare film that its change counts from lies on another cut of the crystal, so that change includes rearranging the film from one cut to the other.", "r²SCAN+rVV10": -0.04}, {"member": "monoclinic (P2₁/c), (011)", "note": "It lies on another cut of the crystal than the one that breaks the fewest bonds, on which it ended higher or left its phase. Its cut leaves part of a rumpled layer on each face, so each of its layers here joins parts of two. Like films may lie on either cut, and a difference between them can be mainly due to that. The bare film that its change counts from lies on another cut of the crystal, so that change includes rearranging the film from one cut to the other. Its cut leaves two unlike faces.", "r²SCAN+rVV10": 0.89}, {"member": "monoclinic (P2₁/c), (110)", "note": "It lies on another cut of the crystal than the one that breaks the fewest bonds, on which it ended higher or left its phase. Its cut leaves part of a rumpled layer on each face, so each of its layers here joins parts of two. Like films may lie on either cut, and a difference between them can be mainly due to that. The bare film that its change counts from lies on another cut of the crystal, so that change includes rearranging the film from one cut to the other. Its cut leaves two unlike faces.", "r²SCAN+rVV10": 0.8}, {"member": "polar orthorhombic (Pca2₁), (011)", "note": "A film that we count as having left this phase is 0.11 J/m² lower in r²SCAN+rVV10. Its faces have over 11 μC/cm² of uncancelled charge. Any faces with which it leaves its phase are passed over, so its faces needn't be those that it has at other thicknesses. It may be partway to the tetragonal (P4₂/nmc) phase, whose crystal, turned and evenly strained, fits its middle better than its own does: the atoms are a root-mean-square 0.32 Å off, against 0.35. It lies on another cut of the crystal than the one that breaks the fewest bonds, on which it ended higher or left its phase. Its cut leaves part of a rumpled layer on each face, so each of its layers here joins parts of two. Like films may lie on either cut, and a difference between them can be mainly due to that. The bare film that its change counts from lies on another cut of the crystal, so that change includes rearranging the film from one cut to the other. The bare film that its change counts from is only metastable, 0.37 J/m² over one that has left the phase, in r²SCAN+rVV10."}, {"member": "polar orthorhombic (Pca2₁), (101)", "note": "A film that we count as having left this phase is 0.10 J/m² lower in r²SCAN+rVV10. Its faces have over 11 μC/cm² of uncancelled charge. It lies on another cut of the crystal than the one that breaks the fewest bonds, on which it ended higher or left its phase. Its cut leaves part of a rumpled layer on each face, so each of its layers here joins parts of two. Like films may lie on either cut, and a difference between them can be mainly due to that. The bare film that its change counts from lies on another cut of the crystal, so that change includes rearranging the film from one cut to the other. The bare film that its change counts from is only metastable, 0.24 J/m² over one that has left the phase, in r²SCAN+rVV10."}, {"member": "polar orthorhombic (Pca2₁), (110)", "note": "It lies on another cut of the crystal than the one that breaks the fewest bonds, on which it ended higher or left its phase. Its cut leaves part of a rumpled layer on each face, so each of its layers here joins parts of two. Like films may lie on either cut, and a difference between them can be mainly due to that. The bare film that its change counts from lies on another cut of the crystal, so that change includes rearranging the film from one cut to the other. Its cut leaves two unlike faces.", "r²SCAN+rVV10": -0.42}, {"member": "tetragonal (P4₂/nmc), (100)", "note": "It was cut through a plane of cations, which left at least one face grooved or stepped, with its outer plane only partly filled. Its layers here are equal groups of cations in order of their heights as cut, and one may span two planes. It lies on another cut of the crystal than the one that breaks the fewest bonds, on which it ended higher or left its phase. Like films may lie on either cut, and a difference between them can be mainly due to that.", "r²SCAN+rVV10": 0.14}, {"member": "tetragonal (P4₂/nmc), (112)", "note": "It was cut through a plane of cations, which left at least one face grooved or stepped, with its outer plane only partly filled. Its layers here are equal groups of cations in order of their heights as cut, and one may span two planes. It lies on another cut of the crystal than the one that breaks the fewest bonds, on which it ended higher or left its phase. Like films may lie on either cut, and a difference between them can be mainly due to that. The bare film that its change counts from lies on another cut of the crystal, so that change includes rearranging the film from one cut to the other. The bare film that its change counts from is only metastable, 0.11 J/m² over one that has left the phase, in r²SCAN+rVV10.", "r²SCAN+rVV10": 0.13}]}, {"quantity": "the vacuum's level beside the polarisation's negative face, over that beside its positive one, in eV", "methods_and_checks": ["Single points, in VASP unless another code is named, on r²SCAN+rVV10 structures that the learned potential PET-MAD searched, at 0 K with static nuclei. One-shot HSE06 is HSE06's energy and levels on r²SCAN+rVV10's orbitals, without self-consistency. It hasn't been checked against measurements. A search with twice the effort, from another seed, found a lower form, by over 0.02 J/m², in 3 of 34 films with an ending or moved ions that keep their phase. The largest gain was 0.09 J/m², or 8% of their mean surface energy. The records give the forms so found, but a film with no such start may have missed as much."], "members": [{"member": "polar orthorhombic (Pca2₁), (011)", "note": "A film that we count as having left this phase is 0.11 J/m² lower in r²SCAN+rVV10. Its faces have over 11 μC/cm² of uncancelled charge. Any faces with which it leaves its phase are passed over, so its faces needn't be those that it has at other thicknesses. It may be partway to the tetragonal (P4₂/nmc) phase, whose crystal, turned and evenly strained, fits its middle better than its own does: the atoms are a root-mean-square 0.32 Å off, against 0.35. It lies on another cut of the crystal than the one that breaks the fewest bonds, on which it ended higher or left its phase. Its cut leaves part of a rumpled layer on each face, so each of its layers here joins parts of two. Like films may lie on either cut, and a difference between them can be mainly due to that. The bare film that its change counts from lies on another cut of the crystal, so that change includes rearranging the film from one cut to the other. The bare film that its change counts from is only metastable, 0.37 J/m² over one that has left the phase, in r²SCAN+rVV10.", "r²SCAN+rVV10": -0.39, "r²SCAN": -0.39, "PBEsol": -0.36, "LDA": -0.36}, {"member": "polar orthorhombic (Pca2₁), (101)", "note": "A film that we count as having left this phase is 0.10 J/m² lower in r²SCAN+rVV10. Its faces have over 11 μC/cm² of uncancelled charge. It lies on another cut of the crystal than the one that breaks the fewest bonds, on which it ended higher or left its phase. Its cut leaves part of a rumpled layer on each face, so each of its layers here joins parts of two. Like films may lie on either cut, and a difference between them can be mainly due to that. The bare film that its change counts from lies on another cut of the crystal, so that change includes rearranging the film from one cut to the other. The bare film that its change counts from is only metastable, 0.24 J/m² over one that has left the phase, in r²SCAN+rVV10.", "r²SCAN+rVV10": 2.56, "r²SCAN": 2.56, "PBEsol": 2.35, "LDA": 2.37}], "agreement": {"margin": 0.05, "all methods": {"on_each_member's_sign": {"agree": 2, "disagree": 0}, "on_each_pair's_order": {"agree": 1, "disagree": 0}}, "r²SCAN against r²SCAN+rVV10": {"on_each_member's_sign": {"agree": 2, "disagree": 0}, "on_each_pair's_order": {"agree": 1, "disagree": 0}, "mean_difference": 0.0, "mean_absolute_difference_as_percent_of_the_mean_size": 0.0, "mean_absolute_difference_in_changes_between_members_as_percent_of_their_mean_size": 0.0}, "PBEsol against r²SCAN+rVV10": {"on_each_member's_sign": {"agree": 2, "disagree": 0}, "on_each_pair's_order": {"agree": 1, "disagree": 0}, "mean_difference": -0.09, "mean_absolute_difference_as_percent_of_the_mean_size": 8.1, "mean_absolute_difference_in_changes_between_members_as_percent_of_their_mean_size": 8.1}, "LDA against r²SCAN+rVV10": {"on_each_member's_sign": {"agree": 2, "disagree": 0}, "on_each_pair's_order": {"agree": 1, "disagree": 0}, "mean_difference": -0.08, "mean_absolute_difference_as_percent_of_the_mean_size": 7.5, "mean_absolute_difference_in_changes_between_members_as_percent_of_their_mean_size": 7.5}}}, {"quantity": "the polar shift in the film's middle, as a percentage of the crystal's", "methods_and_checks": ["Single points, in VASP unless another code is named, on r²SCAN+rVV10 structures that the learned potential PET-MAD searched, at 0 K with static nuclei. One-shot HSE06 is HSE06's energy and levels on r²SCAN+rVV10's orbitals, without self-consistency. It hasn't been checked against measurements. A search with twice the effort, from another seed, found a lower form, by over 0.02 J/m², in 3 of 34 films with an ending or moved ions that keep their phase. The largest gain was 0.09 J/m², or 8% of their mean surface energy. The records give the forms so found, but a film with no such start may have missed as much."], "members": [{"member": "polar orthorhombic (Pca2₁), (011)", "note": "A film that we count as having left this phase is 0.11 J/m² lower in r²SCAN+rVV10. Its faces have over 11 μC/cm² of uncancelled charge. Any faces with which it leaves its phase are passed over, so its faces needn't be those that it has at other thicknesses. It may be partway to the tetragonal (P4₂/nmc) phase, whose crystal, turned and evenly strained, fits its middle better than its own does: the atoms are a root-mean-square 0.32 Å off, against 0.35. It lies on another cut of the crystal than the one that breaks the fewest bonds, on which it ended higher or left its phase. Its cut leaves part of a rumpled layer on each face, so each of its layers here joins parts of two. Like films may lie on either cut, and a difference between them can be mainly due to that. The bare film that its change counts from lies on another cut of the crystal, so that change includes rearranging the film from one cut to the other. The bare film that its change counts from is only metastable, 0.37 J/m² over one that has left the phase, in r²SCAN+rVV10.", "r²SCAN+rVV10": 43.0}, {"member": "polar orthorhombic (Pca2₁), (101)", "note": "A film that we count as having left this phase is 0.10 J/m² lower in r²SCAN+rVV10. Its faces have over 11 μC/cm² of uncancelled charge. It lies on another cut of the crystal than the one that breaks the fewest bonds, on which it ended higher or left its phase. Its cut leaves part of a rumpled layer on each face, so each of its layers here joins parts of two. Like films may lie on either cut, and a difference between them can be mainly due to that. The bare film that its change counts from lies on another cut of the crystal, so that change includes rearranging the film from one cut to the other. The bare film that its change counts from is only metastable, 0.24 J/m² over one that has left the phase, in r²SCAN+rVV10.", "r²SCAN+rVV10": 55.0}, {"member": "polar orthorhombic (Pca2₁), (110)", "note": "It lies on another cut of the crystal than the one that breaks the fewest bonds, on which it ended higher or left its phase. Its cut leaves part of a rumpled layer on each face, so each of its layers here joins parts of two. Like films may lie on either cut, and a difference between them can be mainly due to that. The bare film that its change counts from lies on another cut of the crystal, so that change includes rearranging the film from one cut to the other. Its cut leaves two unlike faces.", "r²SCAN+rVV10": 93.0}]}]}